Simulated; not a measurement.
{"formula": "Sr2HoMoO6", "space_group": "P2_1/c", "property": "magnetic ordering temperature, exchange couplings and magnons", "method": {"name": "r²SCAN+U (U = 2.7 eV on Mo) fit to collinear orders' energies, with a classical Monte Carlo", "program": "Our DFT code and UppASD 6.0.2", "known_error": "On oxides and fluorides with a U it was mostly too low, and came within a quarter of the measured ordering temperature for 7 of 9 in our first test but only 1 of 11 in a second, where it gave 0.1 to 2 times the measured one, and it was far too high for a ferromagnetic iodide."}, "notes": ["The couplings are from the energies of collinear orders, with the relaxed crystal held. 17 runs were made, in cells of up to 40 atoms. The k-meshes have 16 to 36 points.", "The Curie–Weiss temperature is much rougher than an ordering temperature, and can have the wrong sign where couplings compete.", "A coupling's neighbours are the number of such pairs that an atom of its first site has, on average.", "With the same couplings, quantum spins S would have mean-field and Curie–Weiss temperatures (S + 1)/S times as large as these classical ones.", "With a U the couplings and magnons may still be too strong. Classical spins order too low, which can hide that in the temperature.", "The remaining notes are on the crystal's structure and ground state.", "Ho is calculated as trivalent, with its 4f electrons held in the core, so their moment and levels are left out. Its PAW file is pslibrary's, regenerated with an added f projector that was set by agreement with VASP.", "The gap in r²SCAN+U may be too narrow, but a U on Mo or W can also open a gap in a crystal that is really a metal.", "r²SCAN+U can choose the wrong magnetic order, or give one to a crystal that really has none.", "A U can give moments to a compound with one d electron that really has none, as it does the metal SrVO₃, and VO₂, whose ions really pair."], "structure": {"cell": {"a": 5.764, "b": 5.803, "c": 10.098, "beta": 125.07}, "sites": [["Sr", "4e", 0.2524, 0.0351, 0.7476], ["Ho", "2a", 0, 0, 0], ["Mo", "2d", 0.5, 0, 0.5], ["O", "4e", 0.1906, 0.0194, 0.262], ["O", "4e", 0.2578, 0.6962, 0.0379], ["O", "4e", 0.3502, 0.2297, 0.0373]], "relaxed_in": "r²SCAN+U (U = 2.7 eV on Mo)", "starting_structure": "a calculated one from the Open Quantum Materials Database"}, "values": {"curie_temperature_without_4f_moments_K": 15, "mean_field_temperature_without_4f_moments_K": 22, "curie_weiss_temperature_without_4f_moments_K": 22, "model_keeps_the_order": true, "magnon_bandwidth_meV": 29, "spin_wave_stiffness_meV_Å2": 40, "exchange_stiffness_pJ_per_m": 0.11, "mean_spins_with_what_they_induce_μB": {"Mo": 1.0}, "chief_couplings": [{"pair": "Mo–Mo", "distance_Å": 5.76, "neighbours": 2, "J_meV": 0.28}, {"pair": "Mo–Mo", "distance_Å": 5.8, "neighbours": 4, "J_meV": 0.72}, {"pair": "Mo–Mo", "distance_Å": 5.82, "neighbours": 4, "J_meV": 1.07}, {"pair": "Mo–Mo", "distance_Å": 8.18, "neighbours": 2, "J_meV": -0.47}, {"pair": "Mo–Mo", "distance_Å": 8.26, "neighbours": 2, "J_meV": -0.5}]}, "ground_state": {"method": "r²SCAN+U", "program": "our DFT code", "energy_above_hull_meV_per_atom": 0, "magnetic_order_without_4f_moments": "ferromagnetic"}, "notes_on_the_results": {"notes": ["They are fitted to E = −Σ J e·e over pairs of unit vectors, so a positive J favours parallel spins. There are 6 couplings, out to 8.3 Å, which take in those of longer bonds. Of the couplings, 1 is too small to tell from none, and taken as none. The fit has no separate term for one bond within that reach. The fit misses the energies by 0.19 meV per spin, where those energies span 7.3 meV per spin. So large a misfit could hide weak couplings that matter, so the results are rough. The 4f spins of Ho are left out, since those electrons are held in the core. So these results are for the other spins alone. In the real crystal the 4f spins couple to those, which can change the order, its temperature and its magnons, most where the other spins' own couplings are weak.", "All of one atom's couplings add up to: Mo +5.75 meV.", "In the model this order is stable against every small turn, so no spiral, canting or other order lies lower.", "The magnons are from linear spin-wave theory without anisotropy. Their stiffness is the geometric mean of three principal values that run from 28 to 67 meV Å²."]}, "run_times": {"this_property": ["Our DFT code, r²SCAN+U single point, 16 runs (spin-polarised): from 15 s (20 atoms, 36 k-points) to 43 s (40 atoms, 16 k-points) on 16 vCPUs (AMD EPYC), summing to 6.5 min.", "Our DFT code, r²SCAN+U single point (20 atoms, 36 k-points, spin-polarised): 27 s on 4 vCPUs (AMD EPYC).", "UppASD, classical Heisenberg Monte Carlo temperature scan with the model's ground state and spin waves (2 spins and 14 couplings per cell, supercells of some thousands of spins): 22 s on 16 vCPUs (AMD EPYC).", "Together these used 1.9 vCPU-hours."]}}